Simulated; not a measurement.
{"formula": "Rh3Al5", "space_group": "Cmmm", "property": "plasma frequency and Fermi velocity", "method": {"name": "r²SCAN", "program": "The DFT code and BoltzTraP2 26.3.1", "known_error": "In our tests on 28 metals, its plasma frequencies missed the measured ones by 13% in the median and were mostly too high, most of all in the magnets Fe and FeSn, at 1.7 and 2.6 times the measured."}, "notes": ["BoltzTraP2 interpolated the bands from 300 irreducible k-points. The sums over the Fermi surface are at 300 K, without spin–orbit coupling. The plasma frequency is Drude's, unscreened. All electrons are taken to have one mean free path λ, which isn't calculated. Correlations that make electrons heavier are left out."], "structure": {"cell": {"a": 7.383, "b": 7.436, "c": 4.042}, "sites": [["Rh", "2a", 0, 0, 0], ["Rh", "4h", 0.299, 0, 0.5], ["Al", "2b", 0.5, 0, 0], ["Al", "4e", 0.25, 0.25, 0], ["Al", "4j", 0, 0.2068, 0.5]], "relaxed_in": "r²SCAN", "starting_structure": "a calculated one from the Alexandria database"}, "values": {"plasma_frequency_eV": 4.66, "rms_fermi_velocity_1e5_m_per_s": 5.76, "resistivity_times_mean_free_path_1e-16_ohm_m2": 14.4, "lowest_plasma_frequency_eV": 3.95, "highest_plasma_frequency_eV": 5.38, "resistivity_times_mean_free_path_along_best_axis_1e-16_ohm_m2": 11.2, "resistivity_times_mean_free_path_along_worst_axis_1e-16_ohm_m2": 18.4}, "ground_state": {"method": "r²SCAN", "program": "dft", "energy_above_hull_meV_per_atom": 106, "magnetic_order": "none"}, "notes_on_the_results": {"notes": ["The plasma frequency is 5.38 eV along b, 4.55 along c and 3.95 along a, with a root mean square of 4.66. On their own k-mesh, these sums have 0.35 states per eV and atom at the Fermi level.", "The resistivity times λ is 11.2 × 10⁻¹⁶ Ω m² along b, 15.3 along c and 18.4 along a, with a harmonic mean of 14.4.", "The remaining notes are on the crystal's structure and ground state.", "Another structure of this formula, one built by analogy in space group P-1, lies 84 meV per atom below the crystal."]}, "run_times": {"this_property": ["r²SCAN single point with band energies (8 atoms, 384 k-points, bands at 124 k-points): 12 s on 4 vCPUs (AMD EPYC).", "r²SCAN single point with band energies, 2 runs (8 atoms, 384 k-points): 5 s (bands at 300 k-points) and 6 s (bands at 320 k-points) on 16 vCPUs (AMD EPYC).", "BoltzTraP2, band interpolation and Boltzmann transport, 2 runs (8 atoms, 4 bands): 7 s (124 irreducible k-points) and 7 s (300 irreducible k-points) on 4 vCPUs (Intel Xeon).", "Together these used 4.7 vCPU-minutes."]}}